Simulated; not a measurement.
{"formula": "CaMg5Bi4", "space_group": "P-3m1", "property": "band gap under pressure", "method": {"name": "r²SCAN+rVV10, from cells of slightly less and more volume with the shape and atoms relaxed, at 0 K", "program": "dft", "known_error": "In our tests of r²SCAN on nine mostly stiff crystals without moments, the gap's dE/d ln V was on average 1.0 eV from the measured one and its dE/dP 7 meV per GPa, though a soft crystal's error per GPa can be many times that."}, "notes": ["The remaining notes are on the crystal's structure and ground state.", "Without spin–orbit coupling, the gap in r²SCAN+rVV10 of a compound of Pb, Bi or Po can be far wider than the real one, as it is in PbTe and Bi₂Te₃.", "With spin–orbit coupling a gap in r²SCAN+rVV10 is usually too narrow, so it needn't be nearer the real one than the gap without."], "caution": "Some of these results are doubtful; see the notes after them.", "structure": {"cell": {"a": 4.69, "c": 15.036}, "sites": [["Ca", "1a", 0, 0, 0], ["Mg", "1b", 0, 0, 0.5], ["Mg", "2d", "1/3", "2/3", 0.1919], ["Mg", "2d", "1/3", "2/3", 0.6795], ["Bi", "2d", "1/3", "2/3", 0.3911], ["Bi", "2d", "1/3", "2/3", 0.8766]], "relaxed_in": "r²SCAN+rVV10", "starting_structure": "a calculated one, made by putting other elements into a structure from the Materials Project or the Crystallography Open Database and relaxing it with the learned potential PET-OMat"}, "values": {"gap_slope_with_pressure_meV_per_GPa": 12.3, "gap_slope_with_log_volume_eV": -0.51, "least_direct_gap_slope_with_log_volume_eV": -3.94, "hydrostatic_bulk_modulus_GPa": 41.1}, "ground_state": {"method": "r²SCAN+rVV10", "program": "dft", "energy_above_hull_meV_per_atom": 1, "band_gap_eV": 0.51, "band_gap_with_spin_orbit_eV": 0.0, "magnetic_order": "none"}, "notes_on_the_results": {"notes": ["With 2% less and more volume (steps of 0.02 in ln V), and the shape and atoms relaxed, the pressure changes by +0.86 and −0.79 GPa, which is a bulk modulus of 41.1 GPa. Each 1% of volume changes a by 0.31% and c by 0.37%.", "The r²SCAN+rVV10 gap changes by +9 meV when squeezed and by −11 meV when stretched, so dE/d ln V is −0.51 eV and dE/dP is 12.3 meV per GPa.", "The least direct gap changes by +79 meV when squeezed and by −78 meV when stretched, so its dE/d ln V is −3.94 eV and its dE/dP is 95.9 meV per GPa.", "A slope of under 1 eV in the volume is within the method's error, so even its sign is unsure.", "Spin–orbit coupling closes the gap in r²SCAN+rVV10, so these values, which leave it out, may be far off."]}, "run_times": {"this_property": ["r²SCAN+rVV10 relaxation in a fixed cell, 5 runs (10 atoms, 192 k-points): from 6 s (2 steps) to 10 s (3 steps) on 16 vCPUs (AMD EPYC), summing to 41 s.", "r²SCAN+rVV10 single point with band energies, 3 runs (10 atoms): from 8 s to 14 s (both of those: 98 k-points, bands at 16 k-points) on 4 vCPUs (AMD EPYC), summing to 33 s.", "Together these used 13 vCPU-minutes."]}}